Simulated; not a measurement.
{"formula": "Na4BaCl6", "space_group": "Cmcm", "property": "refractive index and optical absorption", "method": {"name": "r²SCAN+rVV10 by independent particles, moved to HSE06's gap, without excitons, local fields, phonons or spin–orbit coupling", "program": "dft", "known_error": "In our tests on 54 crystals with direct gaps over 1.2 eV, it missed the refractive index measured below the gap by 3% on average, while Abbe numbers were about a quarter too high, and absorption near the edge was often only half the measured."}, "notes": ["The onsets rest on HSE06's gap, which is too narrow in such halides, and leave out excitons, which lower a real edge and so take back part of that error. In our tests on five, that gap lay from 1.5 eV under the measured edge of absorption to 0.3 above it.", "Coordinates of k are in the reciprocal axes of the conventional cell.", "The remaining notes are on the crystal's structure and ground state.", "The gap of a halide in r²SCAN+rVV10 is typically 25 to 35% too narrow, by our tests."], "values": {"refractive_index_at_long_wavelengths": 1.64, "electronic_permittivity": 2.69, "refractive_index_at_589_nm": 1.66, "refractive_index_at_589_nm_by_polarisation": {"along a": 1.67, "along b": 1.66, "along c": 1.65}, "birefringence_at_long_wavelengths": 0.016, "birefringence_at_589_nm": 0.017, "abbe_number": 49, "onset_of_direct_absorption_at_1_per_μm_eV": 6.66, "onset_above_band_gap_eV": 0.33, "onset_of_direct_absorption_at_10_per_μm_eV": 7.13, "direct_absorption_at_589_nm_per_μm": 0, "efficiency_of_an_ideal_solar_cell_0.5_μm_thick_by_direct_absorption_percent": 0.0}, "structure": {"cell": {"a": 4.11, "b": 12.908, "c": 19.952}, "sites": [["Na", "8f", 0, 0.0937, 0.1232], ["Na", "8f", 0, 0.3612, 0.0385], ["Ba", "4c", 0, 0.8391, 0.25], ["Cl", "4a", 0, 0, 0], ["Cl", "4c", 0, 0.166, 0.25], ["Cl", "8f", 0, 0.2685, 0.5881], ["Cl", "8f", 0, 0.4541, 0.1598]], "relaxed_in": "r²SCAN+rVV10", "starting_structure": "a calculated one from the Alexandria database"}, "ground_state": {"method": "r²SCAN+rVV10", "program": "dft", "energy_above_hull_meV_per_atom": 28, "magnetic_order": "none"}, "notes_on_the_results": {"notes": ["Every transition is moved up by 0.86 eV, which makes the least direct gap 6.44 eV, as in HSE06. The band gap in HSE06 is 6.33 eV, and without phonons nothing is absorbed between the two.", "The transition across r²SCAN+rVV10's least direct gap, at the zone-boundary point k = (0, 1, 0), is weak: its Kane energy 2|p|²/m is 0.02 eV, as a mean over polarisations (0.00 along a, 0.00 along b and 0.05 along c). That is summed over the 2 transitions within about 0.03 eV of the lowest. The first transition at that point whose mean Kane energy is 1 eV or more lies 0.53 eV higher.", "The polarisations' onsets lie close together: their spread, from where one reaches 1 per μm to where all do, is 0.02 eV.", "Up to 13 eV, the mean ε₂, smoothed by 0.1 eV, has peaks of 3.9 at 8.8 eV, 4.1 at 9.6 eV and 4.2 at 12.1 eV."]}, "run_times": {"this_property": ["HSE06 single point with band energies (22 atoms, 15 k-points, bands at 5 k-points): 16 s on 16 vCPUs (AMD EPYC).", "r²SCAN+rVV10 single point with independent-particle optics (22 atoms, 40 k-points, 20-point k-mesh for the optics, 203 bands, k·p interpolation between the k-points): 2.3 min on 4 vCPUs (Intel Xeon).", "r²SCAN+rVV10 single point with independent-particle optics (22 atoms, 40 k-points, 1 k-point for the optics, 72 empty bands): 48 s on 4 vCPUs (Intel Xeon).", "Together these used 17 vCPU-minutes."]}}